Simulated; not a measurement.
{"formula": "La2ZnTi2O8", "space_group": "P-4m2", "property": "band gap under pressure", "method": {"name": "r²SCAN, from cells of slightly less and more volume with the shape and atoms relaxed, at 0 K", "program": "dft", "known_error": "In our tests of r²SCAN on nine mostly stiff crystals without moments, the gap's dE/d ln V was on average 1.0 eV from the measured one and its dE/dP 7 meV per GPa, though a soft crystal's error per GPa can be many times that."}, "notes": ["The remaining notes are on the crystal's structure and ground state.", "The gap in r²SCAN is typically 20 to 30% too narrow, by our tests."], "structure": {"cell": {"a": 3.69, "c": 12.695}, "sites": [["La", "2g", 0, 0.5, 0.3844], ["Zn", "1a", 0, 0, 0], ["Ti", "2g", 0, 0.5, 0.7942], ["O", "2e", 0, 0, 0.2454], ["O", "2f", 0.5, 0.5, 0.2502], ["O", "2g", 0, 0.5, 0.5741], ["O", "2g", 0, 0.5, 0.9353]], "relaxed_in": "r²SCAN", "starting_structure": "a calculated one from the Materials Project"}, "values": {"gap_slope_with_pressure_meV_per_GPa": 22.4, "gap_slope_with_log_volume_eV": -3.29, "least_direct_gap_slope_with_log_volume_eV": -2.66, "hydrostatic_bulk_modulus_GPa": 147}, "ground_state": {"method": "r²SCAN", "program": "dft", "energy_above_hull_meV_per_atom": 90, "band_gap_eV": 2.74, "magnetic_order": "none"}, "notes_on_the_results": {"notes": ["With 2% less and more volume (steps of 0.02 in ln V), and the shape and atoms relaxed, the pressure changes by +3.03 and −2.84 GPa, which is a bulk modulus of 147 GPa. Each 1% of volume changes a by 0.18% and c by 0.64%.", "The r²SCAN gap changes by +66 meV when squeezed and by −66 meV when stretched, so dE/d ln V is −3.29 eV and dE/dP is 22.4 meV per GPa.", "The least direct gap changes by +53 meV when squeezed and by −53 meV when stretched, so its dE/d ln V is −2.66 eV and its dE/dP is 18.2 meV per GPa."]}, "run_times": {"this_property": ["r²SCAN relaxation in a fixed cell, 7 runs (13 atoms, 196 k-points): from 10 s (3 steps) to 17 s (5 steps) on 16 vCPUs (AMD EPYC), summing to 90 s.", "r²SCAN single point with band energies, 3 runs (13 atoms, 50 k-points, bands at 25 k-points): 14 to 15 s each on 4 vCPUs (AMD EPYC), summing to 44 s.", "Together these used 27 vCPU-minutes."]}}